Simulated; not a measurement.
{"formula": "AuTa2Se6", "space_group": "C2/m", "property": "relaxed structure and formation energy", "method": {"name": "r²SCAN+rVV10", "program": "dft", "known_error": "On layered crystals in our tests, it missed measured formation enthalpies by 0.08 eV per atom and volumes by 1.9% on average. Its competing phases and elements may have used any of our builds. Put on one zero, their energies agreed within 0.13 meV per atom in nine of ten, but about one magnetic run in fifty ended in another state."}, "notes": ["A learned potential took the relaxation's first steps, and DFT finished it. No distortion of lower symmetry was looked for, except any that an order of spins or orbitals brings, so the crystal may be unstable against one.", "The values with spin–orbit coupling rest on a further run, with no atom moved. All the others leave it out.", "The hull is built from a list of measured and predicted phases of these elements, in the same method. Most of those were relaxed by a learned potential and then loosely by DFT, which in a few left the potential's cell as it was.", "In our tests the cohesive energies of 22 transition metals missed by 0.4 eV per atom on average, and a compound carries its elements' errors in proportion.", "The states at the Fermi level are averaged over about 0.1 eV.", "A label such as Se1 counts that element's sites, in the structure's order.", "The formation energy is relative to fcc Au, bcc Ta and trigonal Se.", "Our list of phases has no other structure of this formula, so none was compared."], "values": {"formation_energy_eV_per_atom": -0.659, "energy_above_hull_meV_per_atom": 19, "cohesive_energy_eV_per_atom": 4.74, "band_gap_eV": 0.0, "states_at_fermi_level_per_eV_per_atom": 0.31, "unenhanced_sommerfeld_coefficient_mJ_per_K2_per_mol_of_atoms": 0.73, "density_g_per_cm3": 8.37, "volume_Å3_per_atom": 22.77, "magnetic_order": "none", "formation_energy_with_spin_orbit_eV_per_atom": -0.658, "band_gap_with_spin_orbit_eV": 0.0, "states_at_fermi_level_with_spin_orbit_per_eV_per_atom": 0.31, "dimensions_of_bonding": 2, "is_polar": false, "nearest_neighbours_Å": {"Au–Se": 2.52, "Ta–Se": 2.61}, "neighbours": {"Au": "4 Se (2 at 2.52 and 2 at 2.53 Å) [AuSe₄ square, angles 83 to 97°]", "Ta": "7 Se (2 at 2.61, 4 at 2.62 and 1 at 2.76 Å)", "Se1": "1 Au at 2.52 Å and 2 Ta at 2.62 Å", "Se2": "1 Au at 2.53 Å, 2 Ta at 2.61 Å and 1 Se at 3.11 Å", "Se3": "3 Ta (2 at 2.62 and 1 at 2.76 Å) and 1 Se at 3.11 Å"}, "shortest_distances_of_other_pairs_Å": {"Au–Ta": 3.41, "Au–Au": 3.42, "Ta–Ta": 3.42}, "lowest_mixture_of_other_formulas": [{"formula": "TaSe3", "space_group": "P2_1/m", "share_of_atoms": 0.889, "formation_energy_eV_per_atom": -0.762, "structure_is_from": "the Materials Project"}, {"formula": "Au", "share_of_atoms": 0.111}], "energy_above_that_mixture_meV_per_atom": 19}, "structure": {"cell": {"a": 12.614, "b": 3.419, "c": 10.57, "beta": 115.99}, "sites": [["Au", "2a", 0, 0, 0], ["Ta", "4i", 0.3162, 0, 0.7063], ["Se", "4i", 0.0124, 0, 0.2444], ["Se", "4i", 0.2226, 0, 0.1322], ["Se", "4i", 0.3407, 0, 0.4594]], "relaxed_in": "r²SCAN+rVV10", "before_relaxation": {"source": "a calculated one from the Alexandria database", "space_group": "C2/m", "cell": {"a": 13.786, "b": 3.422, "c": 11.206, "beta": 120.62}, "sites": [["Au", "2a", 0, 0, 0], ["Ta", "4i", 0.3182, 0, 0.7056], ["Se", "4i", 0.0183, 0, 0.2381], ["Se", "4i", 0.2174, 0, 0.1438], ["Se", "4i", 0.3355, 0, 0.4684]]}}, "notes_on_the_results": {"notes": ["Through its 4 Se, Au shares edges with 4 Ta. Through its 7 Se, Ta shares faces with 2 Ta, and edges with 2 Au and 2 Ta.", "The strongest bonds, judged by their lengths, form layers, and the shortest contact between those is Se–Se at 3.59 Å.", "No lower state came from starting with parallel or opposed spins."]}, "run_times": {"relaxation_and_ground_state": ["The learned potential PET-MAD, first guess at the structure, which DFT may not use (9 atoms): 13 s on 4 vCPUs (Intel Xeon).", "r²SCAN+rVV10 single point, 2 runs (9 atoms): 13 s (180 k-points, light settings) and 17 s (48 k-points, spin-polarised) on 4 vCPUs (AMD EPYC).", "r²SCAN+rVV10 single point, 9 runs (light settings): from 7 s (9 atoms, 240 k-points) to 29 s (18 atoms, 120 k-points, spin-polarised) on 16 vCPUs (AMD EPYC), summing to 2.2 min.", "r²SCAN+rVV10 relaxation, 3 runs (9 atoms): from 12 s (432 k-points, 2 steps) to 23 s (225 k-points, 9 steps) on 16 vCPUs (AMD EPYC), summing to 55 s.", "r²SCAN+rVV10 single point with band energies (9 atoms, 225 k-points, bands at 314 k-points): 16 s on 16 vCPUs (AMD EPYC).", "r²SCAN+rVV10 single point with density of states (9 atoms, 108 k-points, 864-point k-mesh for the density of states): 11 s on 16 vCPUs (AMD EPYC).", "r²SCAN+rVV10+SOC single point with density of states (9 atoms, 108 k-points, 864-point k-mesh for the density of states): 41 s on 16 vCPUs (AMD EPYC).", "Together these used 71 vCPU-minutes."]}}